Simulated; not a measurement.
{"formula": "AgCu2PS4", "space_group": "I-42m", "property": "point defect", "of": {"defect": "interstitial S"}, "method": {"name": "DD-RSH-CAM supercell at one k-point, with the atoms held where r²SCAN left them after a search in PBEsol, and corrected for its size", "program": "VASP 6.6.1, with our DFT code for the band gap and the permittivities, and pydefect 0.10.1 for the correction"}, "notes": ["Charges from +2 to −2 were calculated, in a supercell of 48 atoms whose images lie 10.0 Å apart. There, at one mean-value k-point, away from Γ, VASP relaxed 16 defect structures with PBEsol, and then, with r²SCAN, the best at each charge that the defect held. A relaxation stops, often at its first step in the second functional, once it is predicted to gain under 4 meV more in the first or 8 meV in the second, and that gain is counted. One that runs out of steps may have up to 50 meV left. The size correction (after Kumagai and Oba) uses a static permittivity of 9.8 to 10.0 by axis.", "Each charge's spin was chosen at a k-point that splits degenerate levels, and in PBEsol unless another came close there, so a higher one may be the true one. Only its likeliest places were calculated, so a lower one may have been missed. Only the nearest neighbours are listed, so longer bonds may be left out.", "The remaining notes are on the crystal's structure and ground state.", "r²SCAN puts Cu's and Ag's filled d levels too high, so such a compound's gap is typically 0.6 to 1.1 eV too narrow, and can close."], "caution": "Some of these results are doubtful; see the notes after them.", "values": {"host_band_gap_eV": 2.94, "stable_charges": [1, 0, -2], "transition_levels": [{"charges": "+1/0", "above_valence_band_eV": 0.79, "below_conduction_band_eV": 2.15}, {"charges": "0/-2", "above_valence_band_eV": 2.5, "below_conduction_band_eV": 0.44}]}, "structure": {"cell": {"a": 5.503, "c": 9.73}, "sites": [["Ag", "2a", 0, 0, 0], ["Cu", "4d", 0, 0.5, 0.25], ["P", "2b", 0, 0, 0.5], ["S", "8i", 0.2139, 0.2139, 0.3722]], "relaxed_in": "r²SCAN", "starting_structure": "a calculated one from the Alexandria database"}, "ground_state": {"method": "r²SCAN", "program": "our DFT code", "energy_above_hull_meV_per_atom": 0, "magnetic_order": "none"}, "notes_on_the_results": {"notes": ["VASP then ran DD-RSH-CAM on five of the defect's structures and on the perfect cell, with the atoms held. Those are the states that were stable in r²SCAN or might become so, and the hybrid hasn't tested any other charge. The valence-band top is the perfect cell's highest level, moved by r²SCAN's step from its k-point to the true top, and the gap of 2.9 eV is DD-RSH-CAM's by our DFT code. DD-RSH-CAM's share of exact exchange falls from 100% at short range to 12% at long range, which is the inverse of the crystal's electronic permittivity, and is half way between at 0.4 Å. In our tests DD-RSH-CAM gives Cu₂O its measured gap, but makes those of CuCl, CuBr and CuI 0.5 to 0.8 eV too wide.", "As the Fermi level rises through the gap, the defect's charge goes from +1 to 0, then −2. (+1/0) lies 0.79 eV above the valence-band top and 2.15 eV below the conduction-band bottom. (0/−2) lies 2.50 eV above the valence-band top and 0.44 eV below the conduction-band bottom. It takes more than one electron at once (negative U), and there the charge −1 lies 0.39 eV higher.", "Counting from the valence-band top, the study from r²SCAN's energies, in HSE06's gap of 2.5 eV, has (+2/+1) at 0.17 eV; (+1/0) at 0.83 eV; (0/−2) at 2.08 eV. That puts (+2/+1) 2.36 eV, (+1/0) 1.71 eV and (0/−2) 0.46 eV below HSE06's conduction-band bottom. Not all of that study's levels are settled.", "At a charge of −2, it has 1 P at 2.17 Å, 2 Cu at 2.32 to 2.40 Å and 1 Ag at 2.45 Å, and one S atom has moved 1.0 Å away from it. At a charge of 0, it has 1 S at 2.01 Å and 1 Cu at 2.23 Å, and one S atom has moved 0.9 Å away from it. At a charge of +1, with one unpaired electron and 71% of the atoms' spin on one Cu, it has 1 S at 2.00 Å and 2 Cu at 2.29 to 2.38 Å, and one S atom has moved 0.7 Å away from it.", "At a charge of −1, DD-RSH-CAM leaves a force of 1.2 eV/Å, net of any in the perfect cell, on an atom of a localised state that misses being stable by 0.39 eV, so that state might gain up to some tenths of an eV by relaxing.", "Another form of this crystal is 2 meV per atom lower, so this one may be unstable to a distortion that this supercell can't hold."], "on_the_method": {"known_error": "This sort of defect wasn't checked systematically, but donors' levels deeper than 0.1 eV were 0.4 eV from measured ones on average, and anion vacancies' 0.2 eV."}}, "run_times": {"this_property": ["Our DFT code, r²SCAN DFPT permittivity and Born charges with their ground state (8 atoms, 5×5×5 k-mesh, further k-points of its own for the field's response): 19 s on 16 vCPUs (AMD EPYC).", "Our DFT code, RPA@r²SCAN dielectric matrix at one q-point with its ground state (8 atoms, 4 k-points, 1,323 empty bands, 150 eV screening cutoff): 22 s on 16 vCPUs (Intel Xeon).", "Our DFT code, DD-RSH-CAM single point (8 atoms, 75 k-points): 24 s on 16 vCPUs (Intel Xeon).", "Our DFT code, DD-RSH-CAM's screened stand-in single point with band energies (8 atoms, 75 k-points, bands at 3 k-points): 63 s on 16 vCPUs (Intel Xeon).", "Our DFT code, r²SCAN single point (8 atoms, 75 k-points): 4 s on 4 vCPUs (AMD EPYC).", "Our DFT code, HSE06 single point with band energies (8 atoms, 75 k-points, bands at 3 k-points): 39 s on 16 vCPUs (AMD EPYC).", "Our DFT code, r²SCAN single point with band energies (8 atoms, 147 k-points, bands at 4 k-points): 10 s on 4 vCPUs (AMD EPYC).", "Our DFT code, r²SCAN DFPT Γ-point phonons, permittivity and Born charges with their ground state (8 atoms, 5×5×5 k-mesh, further k-points of its own for the field's response): 34 s on 16 vCPUs (AMD EPYC).", "pydefect, finite-size charge corrections, 22 runs: 2 to 5 s each on 4 vCPUs (AMD EPYC), summing to 60 s.", "Its runs, timed or not, include those on the perfect crystal, and the semilocal search for the defect's structures."]}}